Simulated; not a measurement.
{"formula": "SrSb2S4", "space_group": "Cmcm", "property": "spin–orbit splittings at the band edges", "method": {"name": "r²SCAN with spin–orbit coupling", "program": "dft", "known_error": "In our tests on 11 semiconductors with no atom heavier than tellurium, r²SCAN's split-off energies were typically 5% under the measured ones (in Carrier and Wei, arXiv:cond-mat/0403409), while its gaps are usually too narrow, and its spin splittings have had only one test against measurement (Sakano et al., arXiv:1205.3005)."}, "notes": ["The bands, and so the gap, were made self-consistent with spin–orbit coupling, with no atom moved.", "The crystal has an inversion, which with time reversal keeps every level twofold, so no band's spins are split.", "Coordinates of k are in the reciprocal axes of the conventional cell.", "The remaining notes are on the crystal's structure and ground state.", "With spin–orbit coupling a gap in r²SCAN+rVV10 is usually too narrow, so it needn't be nearer the real one than the gap without."], "caution": "The crystal's structure or ground state is in some doubt; see the notes after the results.", "structure": {"cell": {"a": 3.956, "b": 12.967, "c": 13.392}, "sites": [["Sr", "4c", 0, 0.1116, 0.25], ["Sb", "8f", 0, 0.3664, 0.0702], ["S", "4a", 0, 0, 0], ["S", "4c", 0, 0.4464, 0.25], ["S", "8f", 0, 0.2697, 0.6166]], "relaxed_in": "r²SCAN+rVV10", "starting_structure": "a calculated one from the Alexandria database"}, "values": {"r²SCAN_gap_without_the_coupling_eV": 0.48, "r²SCAN_gap_with_the_coupling_eV": 0.35, "valence_top_at": "zone-boundary point k = (0, 1, 0)", "conduction_bottom_at": "zone-boundary point k = (0, 1, 0)", "valence_spin_splitting_meV": 0, "valence_spin_splitting_coefficient_α_eV_Å": 0, "conduction_spin_splitting_meV": 0, "conduction_spin_splitting_coefficient_α_eV_Å": 0}, "ground_state": {"method": "r²SCAN+rVV10", "program": "dft", "energy_above_hull_meV_per_atom": 74, "magnetic_order": "none"}, "notes_on_the_results": {"notes": ["Without the coupling, the conduction edge at the zone-boundary point k = (0, 1, 0) has three levels within 565 meV. With it, the second pair of levels there lies 256 meV higher than the first, and the third 686 meV higher. The closest fit to one threefold level has a split-off energy of 291 meV. That doesn't count as a value, since levels so far apart may be unrelated, and fit by chance.", "Without the coupling, the valence edge isn't a threefold level that lies clear of the other bands, so it gets no split-off energy.", "The remaining notes are on the crystal's structure and ground state.", "The crystal lies 74 meV per atom above another structure of this formula, one built by analogy with a form of BaSb₂S₄, in space group P2_1/c.", "In r²SCAN+rVV10, a gap as narrow as this crystal's is often half the real one, or less."]}, "run_times": {"this_property": ["r²SCAN single point, 2 runs (14 atoms): 8 s (24 k-points) and 17 s (180 k-points) on 4 vCPUs (AMD EPYC).", "r²SCAN single point with band energies (14 atoms, 80 k-points, bands at 84 k-points): 12 s on 16 vCPUs (AMD EPYC).", "r²SCAN single point with band energies (14 atoms, 80 k-points, bands at 4 k-points): 12 s on 4 vCPUs (AMD EPYC).", "r²SCAN+SOC single point with band energies (14 atoms, 48 k-points, with a search for the band edges over many further k-points): 15 s on 16 vCPUs (AMD EPYC).", "Together these used 9.7 vCPU-minutes."]}}